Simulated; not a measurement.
{"material": "amorphous SiO₂/largely crystalline HfO₂ with an oxide layer of U", "family": "dipole layers between amorphous silica and largely crystalline hafnia", "design": {"dopant": "U", "codopant": null, "share": 50}, "added_cations_1e14_per_cm2": {"U": 7.26}, "method": "Learned potentials made this structure. NEP89 quenched the two films, and PET-MAD relaxed them, and then, with every mass set to 25 u, melted the middle of the stack at 5000 K, held it at 3200 K for 4.5 ps, cooled it to 1400 K in 9 ps and then to 100 K, and relaxed it. r²SCAN at 500 eV (PAW, Γ point, dipole correction) then relaxed it for up to 12 steps, towards 0.12 eV/Å. Atoms tagged 0 stayed where the potentials put them, and those tagged 2 moved as one body. The undoped stacks' and crystalline oxides' values were calculated beforehand in the DFT code, with the same PAW files. A threshold shift is the vacuum step of a blank, which is the same stack with a layer of HfO₂, less this stack's.", "check_against_measurements": "This method missed its check: for six elements, differences between mean shifts were 0.32 V off, where 0.25 was allowed and predicting no change gives 0.44. That supports a large change's direction, and not its size. The other quantities are unchecked. No measured shift was compared for U.", "limits": "There is no silicon channel, gate metal or fixed charge, and the layer was put at the interface by hand. The potentials have no explicit long-range electrostatics. PET-MAD's energies favour large dipoles more than r²SCAN's do, so it probably exaggerates differences between layers. The slab's free faces can set its gap. The melt's height is fixed by an assumed volume for each oxide, which the added thickness mostly repeats.", "note": "This is one small glass. Its step scatters from glass to glass by 0.6 to 1.2 V, depending on the layer, so only the mean of many is a prediction. A state's shares are as the DFT code divides it among the atoms, and another division would give other shares.", "zero_of_the_shifts": "The blank only adds HfO₂ to HfO₂, which should shift nothing, yet its vacuum step lies 0.26 ± 0.05 V from that of the stack with no layer, for an unknown cause. So the zero of these shifts is unsure by about that much, and those from the blank were mostly more negative than the measured ones.", "threshold_shift_of_all_cells_V": {"mean": -0.264, "standard_error": 0.067, "cells": 119, "mean_from_the_stack_with_no_layer": -0.005}, "r2SCAN": {"vacuum_step_hafnia_less_silica_eV": -1.471, "slab_gap_eV": 1.393, "highest_filled_state_shares": {"Si": 0.0, "O": 0.81, "Hf": 0.05, "U": 0.14}, "lowest_empty_state_shares": {"Si": 0.0, "O": 0.08, "Hf": 0.0, "U": 0.91}, "threshold_shift_V": -0.612, "largest_force_left_eV_per_angstrom": 1.589, "dopants": {"U": {"effective_coordination_number": 4.04, "oxygen_bond_angstrom": 1.985, "share_of_its_oxygens_on_Si": 0.28, "share_of_its_oxygens_on_Hf": 0.28}}, "Si_O_Si_bridges": 41, "oxygens_on_one_Si": 14, "O_O_bonds": 0}, "structure_from_the_learned_potentials": {"cell_angstrom": [10.5, 10.5, 30.0], "elements": "Si Si Si O O Si O Si O O O O O Si O Si O Si O O O Si O O Si O O O O O Si Si Si O Si Si O Si O O O O Si O Si O O O O O Si Si O O O Si Si O O O Si O O Si O O O O O O O O Hf O O O Hf O O O O O O O O O O O Hf Hf O O O O Hf O Hf Hf Hf Hf Hf O O O O Hf O Hf O Hf Hf O O O O Hf O O Hf O Hf Hf Hf O O Hf Hf O Hf Hf O O O O Hf O O O O O O O O O O O O O U O O U O O O O O U U O O O O O O O O U O O U O U O O U", "tags": "10000010011110101010001000001111110011000001101000111111111011110110100012221221221222211111122111212121121212221121112221122111221221211122122111111111111111111111111111111111", "positions_angstrom": [[4.827, 7.788, 11.028], [4.351, 6.326, 8.585], [2.448, 8.462, 7.736], [2.838, 4.144, 5.896], [7.627, 9.33, 5.038], [5.653, 1.527, 7.486], [5.046, 0.855, 8.814], [7.677, 0.293, 5.733], [6.146, 0.677, 6.166], [1.945, 7.279, 13.597], [0.38, 3.576, 19.115], [4.171, 6.526, 10.201], [4.05, 7.875, 12.414], [7.079, 5.138, 5.838], [9.568, 8.658, 9.57], [1.261, 4.443, 6.146], [1.538, 3.82, 10.29], [0.442, 7.311, 6.087], [0.968, 1.188, 18.403], [1.574, 8.473, 6.353], [0.241, 3.421, 5.345], [9.214, 2.897, 5.661], [6.413, 7.753, 11.417], [8.537, 1.519, 5.002], [8.112, 7.9, 5.668], [5.745, 7.101, 8.427], [7.882, 7.853, 7.289], [10.353, 6.924, 7.538], [9.488, 4.117, 9.648], [0.309, 10.445, 11.12], [0.116, 7.542, 9.038], [9.423, 10.099, 10.354], [7.179, 8.916, 12.281], [0.462, 6.18, 9.846], [7.291, 6.694, 8.278], [4.309, 4.074, 6.575], [2.91, 6.418, 19.371], [8.87, 1.157, 20.36], [3.362, 9.729, 8.084], [4.557, 2.524, 6.887], [8.149, 4.062, 5.277], [8.451, 0.153, 7.151], [8.473, 1.536, 8.019], [9.032, 0.907, 9.44], [3.966, 10.35, 9.433], [7.405, 5.312, 7.43], [1.484, 8.401, 9.02], [3.285, 7.091, 7.65], [7.002, 2.208, 8.089], [9.685, 7.836, 5.234], [3.887, 7.838, 16.186], [8.326, 4.935, 10.454], [8.045, 6.346, 9.645], [1.283, 4.442, 12.898], [2.31, 9.863, 12.758], [2.975, 8.531, 13.4], [1.779, 0.424, 11.616], [7.033, 4.026, 10.69], [8.441, 10.227, 19.678], [4.376, 4.826, 8.009], [2.076, 3.503, 11.805], [8.233, 9.786, 11.423], [1.737, 1.942, 12.164], [0.514, 4.615, 9.333], [0.984, 4.418, 7.766], [4.69, 9.169, 10.229], [2.81, 0.467, 10.357], [9.368, 2.627, 7.259], [7.934, 8.016, 13.47], [7.318, 6.586, 5.104], [1.026, 5.926, 5.508], [5.529, 4.662, 5.649], [1.405, 9.91, 20.874], [3.801, 6.426, 23.175], [6.289, 1.18, 24.934], [3.802, 9.926, 23.177], [6.676, 3.0, 20.899], [6.331, 6.426, 22.978], [1.084, 6.422, 22.999], [5.241, 4.743, 21.281], [6.288, 4.677, 24.932], [3.489, 1.172, 24.995], [2.409, 1.236, 21.076], [8.728, 8.174, 24.998], [1.043, 4.673, 24.955], [6.288, 8.182, 24.928], [9.058, 2.919, 23.183], [8.183, 7.52, 16.364], [6.584, 9.91, 20.908], [3.896, 8.256, 19.52], [5.364, 9.907, 19.36], [8.46, 2.572, 19.678], [5.196, 8.099, 21.232], [6.33, 9.933, 22.974], [2.34, 6.423, 24.578], [7.666, 1.172, 21.471], [1.396, 6.389, 20.857], [6.802, 6.328, 17.412], [10.176, 1.171, 23.478], [9.333, 4.655, 19.437], [7.581, 9.924, 24.562], [2.845, 6.616, 15.968], [1.085, 9.924, 22.997], [2.483, 8.182, 21.09], [2.523, 4.673, 21.105], [2.34, 2.922, 24.578], [10.444, 4.662, 21.368], [10.173, 4.671, 23.48], [7.752, 8.206, 21.154], [7.581, 6.424, 24.565], [2.34, 9.923, 24.579], [9.058, 9.922, 23.181], [10.405, 6.452, 19.439], [1.933, 1.64, 15.775], [6.333, 2.922, 22.975], [1.367, 3.035, 20.75], [5.194, 1.148, 21.337], [7.743, 4.786, 20.805], [7.581, 2.92, 24.564], [3.488, 8.173, 24.994], [4.92, 4.676, 23.459], [4.012, 4.664, 19.575], [6.619, 6.502, 20.817], [1.085, 2.917, 22.996], [3.804, 2.924, 23.179], [9.312, 8.243, 19.739], [3.988, 1.224, 19.637], [9.592, 9.861, 17.04], [4.918, 8.177, 23.457], [4.921, 1.176, 23.458], [8.911, 4.19, 14.526], [1.044, 8.175, 24.955], [8.727, 4.67, 24.996], [0.471, 9.245, 19.16], [10.174, 8.174, 23.48], [5.473, 6.291, 19.076], [10.32, 1.126, 21.126], [7.885, 6.935, 19.044], [1.045, 1.175, 24.955], [8.731, 1.17, 24.997], [8.025, 4.617, 17.786], [9.058, 6.423, 23.186], [3.487, 4.675, 24.993], [6.99, 10.121, 15.577], [6.302, 5.002, 13.094], [5.479, 1.751, 11.529], [6.838, 2.343, 14.029], [5.632, 2.155, 16.266], [1.383, 10.321, 17.329], [2.904, 2.973, 19.314], [9.978, 6.644, 14.573], [9.109, 8.973, 15.38], [4.237, 1.511, 14.044], [8.556, 1.876, 16.419], [9.76, 10.116, 14.166], [6.14, 9.893, 13.028], [10.442, 8.213, 21.402], [5.623, 0.573, 14.744], [5.71, 3.338, 12.299], [3.44, 8.649, 17.504], [3.336, 4.125, 14.833], [3.562, 1.126, 17.572], [3.778, 8.846, 14.827], [5.406, 7.359, 16.413], [6.73, 5.046, 15.671], [8.849, 5.473, 11.918], [3.664, 3.836, 11.873], [1.652, 5.53, 14.663], [1.155, 4.369, 16.05], [1.246, 9.052, 16.015], [7.49, 3.251, 16.026], [4.109, 4.309, 17.417], [3.172, 2.898, 16.47], [2.844, 9.991, 19.44], [5.436, 2.902, 19.395], [8.285, 5.88, 13.846]]}, "structure_after_r2SCAN": {"cell_angstrom": [10.5, 10.5, 30.0], "elements": "Si Si Si O O Si O Si O O O O O Si O Si O Si O O O Si O O Si O O O O O Si Si Si O Si Si O Si O O O O Si O Si O O O O O Si Si O O O Si Si O O O Si O O Si O O O O O O O O Hf O O O Hf O O O O O O O O O O O Hf Hf O O O O Hf O Hf Hf Hf Hf Hf O O O O Hf O Hf O Hf Hf O O O O Hf O O Hf O Hf Hf Hf O O Hf Hf O Hf Hf O O O O Hf O O O O O O O O O O O O O U O O U O O O O O U U O O O O O O O O U O O U O U O O U", "tags": "10000010011110101010001000001111110011000001101000111111111011110110100012221221221222211111122111212121121212221121112221122111221221211122122111111111111111111111111111111111", "positions_angstrom": [[4.719, 7.809, 11.048], [4.351, 6.326, 8.585], [2.448, 8.462, 7.736], [2.838, 4.144, 5.896], [7.627, 9.33, 5.038], [5.653, 1.527, 7.486], [5.063, 0.821, 8.804], [7.677, 0.293, 5.733], [6.146, 0.677, 6.166], [1.676, 7.368, 13.404], [-0.214, 3.849, 19.058], [4.12, 6.542, 10.193], [3.978, 7.827, 12.472], [7.079, 5.138, 5.838], [9.55, 8.667, 9.528], [1.261, 4.443, 6.146], [1.555, 3.814, 10.208], [0.442, 7.311, 6.087], [0.575, 1.592, 17.96], [1.574, 8.473, 6.353], [0.241, 3.421, 5.345], [9.214, 2.897, 5.661], [6.317, 7.793, 11.359], [8.537, 1.519, 5.002], [8.112, 7.9, 5.668], [5.745, 7.101, 8.427], [7.882, 7.853, 7.289], [10.353, 6.924, 7.538], [9.482, 4.138, 9.691], [0.261, 10.445, 11.062], [0.115, 7.548, 9.031], [9.382, 10.102, 10.302], [7.08, 8.987, 12.185], [0.449, 6.19, 9.848], [7.291, 6.694, 8.278], [4.309, 4.074, 6.575], [2.38, 6.76, 19.289], [8.328, 1.489, 20.307], [3.362, 9.729, 8.084], [4.557, 2.524, 6.887], [8.149, 4.062, 5.277], [8.451, 0.153, 7.151], [8.473, 1.536, 8.019], [9.024, 0.937, 9.434], [3.914, 10.398, 9.422], [7.405, 5.312, 7.43], [1.485, 8.4, 9.023], [3.285, 7.091, 7.65], [7.002, 2.208, 8.089], [9.685, 7.836, 5.234], [3.432, 8.009, 16.106], [8.318, 4.974, 10.468], [8.05, 6.369, 9.648], [1.204, 4.505, 12.748], [2.277, 9.904, 12.568], [2.778, 8.548, 13.26], [1.712, 0.493, 11.495], [7.007, 4.062, 10.637], [7.908, 10.572, 19.628], [4.376, 4.826, 8.009], [2.015, 3.505, 11.736], [8.166, 9.812, 11.339], [1.597, 1.975, 12.116], [0.499, 4.632, 9.315], [0.984, 4.418, 7.766], [4.494, 9.218, 10.328], [2.746, 0.634, 10.246], [9.368, 2.627, 7.259], [7.83, 8.123, 13.392], [7.318, 6.586, 5.104], [1.026, 5.926, 5.508], [5.529, 4.662, 5.649], [0.82, 10.204, 20.787], [3.245, 6.76, 23.088], [5.732, 1.514, 24.847], [3.245, 10.26, 23.089], [6.14, 3.302, 20.842], [5.775, 6.76, 22.89], [0.528, 6.756, 22.911], [4.689, 5.046, 21.206], [5.731, 5.011, 24.844], [2.933, 1.506, 24.908], [1.853, 1.543, 20.991], [8.172, 8.508, 24.91], [0.487, 5.007, 24.867], [5.732, 8.516, 24.84], [8.502, 3.253, 23.095], [7.609, 7.161, 15.898], [6.102, 10.222, 20.833], [3.414, 8.537, 19.523], [4.828, 10.213, 19.335], [7.904, 2.905, 19.654], [4.673, 8.396, 21.169], [5.774, 10.267, 22.886], [1.784, 6.757, 24.49], [7.152, 1.489, 21.449], [0.85, 6.746, 20.785], [6.259, 6.358, 17.33], [9.619, 1.505, 23.39], [8.789, 5.003, 19.385], [7.025, 10.258, 24.475], [2.338, 6.836, 15.899], [0.529, 10.258, 22.909], [1.979, 8.52, 21.015], [1.967, 5.014, 21.016], [1.784, 3.256, 24.49], [9.893, 5.012, 21.274], [9.616, 5.005, 23.393], [7.215, 8.485, 20.913], [7.025, 6.758, 24.477], [1.784, 10.257, 24.491], [8.501, 10.256, 23.093], [9.931, 6.779, 19.328], [1.949, 1.775, 15.521], [5.776, 3.256, 22.887], [0.815, 3.363, 20.673], [4.687, 1.49, 21.279], [7.207, 5.089, 20.77], [7.024, 3.254, 24.476], [2.932, 8.507, 24.906], [4.363, 5.01, 23.371], [3.46, 4.992, 19.533], [6.101, 6.783, 20.745], [0.529, 3.251, 22.908], [3.247, 3.258, 23.091], [8.768, 8.526, 19.464], [3.468, 1.561, 19.657], [8.413, 9.09, 17.412], [4.362, 8.511, 23.369], [4.364, 1.51, 23.37], [8.48, 4.304, 14.654], [0.488, 8.509, 24.867], [8.171, 5.004, 24.908], [-0.057, 9.711, 18.985], [9.618, 8.508, 23.392], [4.94, 6.592, 19.025], [9.796, 1.473, 21.025], [7.422, 6.996, 18.881], [0.488, 1.509, 24.867], [8.174, 1.504, 24.909], [7.458, 4.682, 17.734], [8.502, 6.757, 23.098], [2.931, 5.009, 24.905], [6.449, 10.086, 15.574], [6.163, 5.035, 13.029], [5.642, 1.804, 11.248], [6.614, 2.284, 13.981], [5.029, 2.239, 16.005], [1.341, 10.549, 17.324], [2.366, 3.295, 19.241], [9.762, 6.618, 14.48], [8.582, 8.994, 15.519], [4.157, 1.571, 13.481], [7.979, 1.91, 16.597], [9.048, 10.382, 14.51], [6.017, 9.977, 12.878], [9.93, 8.576, 21.249], [5.279, 0.606, 14.528], [5.672, 3.317, 12.16], [2.974, 8.938, 17.371], [3.059, 4.404, 14.721], [3.178, 1.36, 17.61], [3.385, 8.991, 14.748], [4.906, 7.473, 16.363], [6.075, 4.918, 15.657], [8.731, 5.486, 11.984], [3.62, 3.754, 11.817], [1.376, 5.614, 14.515], [0.909, 4.411, 15.95], [0.419, 9.228, 16.157], [6.976, 3.285, 16.068], [3.7, 4.585, 17.379], [2.856, 3.14, 16.426], [2.319, 10.287, 19.352], [4.904, 3.187, 19.331], [7.997, 5.969, 13.862]]}, "run_times": ["melt and quench of 2 cells with the learned potential PET-MAD, 64 runs (176 atoms): 2,322 to 5,152 s each on 4 vCPUs (AMD EPYC, Intel Xeon).", "r²SCAN relaxation, 127 runs (176 atoms): 468 to 9,899 s each on 16 vCPUs (AMD EPYC, Intel Xeon).", "HSE06 single point, 4 runs (176 atoms): 691 to 1,403 s each on 16 vCPUs (AMD EPYC, Intel Xeon)."]}